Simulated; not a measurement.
{"step": "Al(Me-amd)(CH3)* → Al(Me-amd)* + CH3*", "abbreviations": {"Me-amd": "N,N'-dimethylacetamidinate, C4H9N2"}, "face": "CoAl(110)", "about": "Part of a network of reactions for the thermal atomic layer deposition of CoAl on itself. The slab was cut from the crystal at rev-vdW-DF2's lattice (a = 2.839 Å), and is 6.2 Å thick, with its lowest 50% of atoms held and Al and Co outermost. It's the face that NiAl and RhAl have lowest in rev-vdW-DF2, and its surface energy is 5% above that of CoAl's own lowest, (210), at the middle of the film's range of chemical potentials. In rev-vdW-DF2's tests of this slab with Cl, CO and an adatom, a finer k-mesh than the energies' moved an energy of adsorption by up to 0.02 eV (0.8%), a wider cell (where the site was the same) by 0.006 eV (0.3%), and more held layers by 0.04 eV (1.9%), where the percentages are of those energies' mean size. The clean slab has no moment in rev-vdW-DF2, but r²SCAN+rVV10 has a magnetic state that is 41 meV an atom lower, which isn't used.", "method": "Plane-wave PAW DFT in our DFT code. rev-vdW-DF2 made the structures and vibrations, from starts that learned potentials proposed, and r²SCAN+rVV10, optB88-vdW and RPBE are single points on those structures. optB88-vdW is close kin to rev-vdW-DF2, so their agreement shows little, and RPBE has no dispersion, so it binds large fragments too weakly. A star marks what is adsorbed. Each fragment is alone in its cell on a clean face, where a film that grows is crowded and rough. Energies are electronic, with no zero-point energy unless they say so. The slab is Al32Co32, with its lowest 32 atoms held, in a cell of 0.91 nm² by 25 Å, with a dipole correction. Its k-mesh is 2×2 shifted for structures and 3×3 shifted for energies, which are extrapolated from a Gaussian smearing of 0.2 eV. Each energy had a search for lower electronic states. rev-vdW-DF2's also tested for a magnet, and the other methods have spin only where it found one. Wavenumbers are with the slab held still, so by the reduced mass the stretch of a bond to one of its atoms is too low, by up to about half where that atom is much the lighter. Reactants and products are each at their lowest found, and apart, from runs that aren't among those timed here. Atoms count as bonded within 1.22 times the sum of their covalent radii plus 0.1 Å, and hollows of different stacking aren't told apart.", "search": "The learned potential PET-MAD began 18 scans and 40 guesses with the bonds half made, and refined the lowest, which it also tried at 24 other places. Another learned potential climbed from 32 copies of the lowest tops. DFT tried 3 of the lowest paths, and a lower one may exist. Moves between sites and conformers are taken to be faster than the step. One calculator jumped between all these structures, which is the likely cause of any warning on its trajectory's energy.", "known_errors": ["Against 15 barriers of small molecules on Ru, Rh, Ir and NiAl, derived from measurements (three are those of functionals that match molecular beams, one of them RPBE), the mean absolute error was 0.41 eV (46% of the mean size) in rev-vdW-DF2, 0.50 (55%) in r²SCAN+rVV10, 0.35 (39%) in optB88-vdW and 0.16 (18%) in RPBE. On average rev-vdW-DF2 put the 7 from the gas 0.56 eV (77%) too low, the 5 splittings on the surface 0.29 eV (31%) too low and the 3 recombinations 0.28 eV (22%) too high. In rev-vdW-DF2, 29 differences between them of over 0.2 eV (0.87 on average) were 58% off, and 86% had the right sign. So rev-vdW-DF2 missed our pass mark (0.2 eV and 25%, with differences under 50% off and 85% right in sign). RPBE met it. Trends between faces are barely tested. No measured case had a halogen, a precursor or a large ligand, or was on Mo or a silicide.", "In all 26 whole reactions that were checked against tabulated enthalpies (of metal halides, carbonyls and RuO₄), all four methods put the way from the gaseous precursor to the film too far uphill, by a mean 1.6 to 1.9 eV a molecule (47% to 57% of the mean size). Their spread doesn't show this error, and how it's shared among the steps is unknown.", "A random 162 steps were searched again on PET-MAD alone, about three times as hard and from another seed. In rev-vdW-DF2 its top was over 0.1 eV lower (about 14% of a typical barrier) in 24, and that much higher in 11. Only 10 of the lower ones were converged saddles that lead to the products, and those were at most 0.5 eV lower.", "As a test of the program alone, VASP made r²SCAN+rVV10 single points on the same structures for 1099 steps of smaller fragments without spin. Its barriers differed from our DFT code's by a mean 0.004 eV (0.6% of their mean size), and by at most 0.03."], "outcome": "The top is a saddle that was converged on DFT's forces, with a negative curvature along its mode. DFT relaxations from its two sides gave the structures before and after it. Those could stop at 0.05 eV/Å, so either may be a shelf and no true minimum.", "top_above_the_reactants_eV": {"rev-vdW-DF2": 0.17, "r²SCAN+rVV10": 0.14, "optB88-vdW": 0.23, "RPBE": -0.13, "range": "0.36 eV, 215% of their mean size (0.09 eV without RPBE)"}, "reaction_energy_eV": {"rev-vdW-DF2": -0.29, "r²SCAN+rVV10": -0.4, "optB88-vdW": -0.15, "RPBE": -0.64, "range": "0.49 eV, 132% of their mean size (0.25 eV without RPBE)", "signs": "agree"}, "rates": {"about": "By transition-state theory, at kT/h over the highest in free energy of the top and the two sides, with no tunnelling, diffusion or count of equivalent paths. Where two fragments meet, a constant is per site, and is to be multiplied by both coverages. The adsorbate's atoms vibrate harmonically on a rigid slab, with imaginary modes and those under 50 cm⁻¹ raised to that, which understates the entropy of what is loosely bound.", "°C": [200, 300, 400], "forward": {"rev-vdW-DF2_zero_point_change_to_the_top_eV": -0.02, "rev-vdW-DF2_prefactor_over_the_top_at_300_°C_per_s": "1.1e+13", "log10_rate_constant_per_s": {"rev-vdW-DF2": [11.4, 11.7, 11.9], "r²SCAN+rVV10": [11.8, 12.0, 12.2], "optB88-vdW": [10.7, 11.2, 11.5], "RPBE": [13.0, 13.1, 13.1], "range": [2.3, 1.9, 1.6], "range_without_RPBE": [1.1, 0.8, 0.7]}}, "backward": {"rev-vdW-DF2_zero_point_change_to_the_top_eV": 0.03, "rev-vdW-DF2_prefactor_over_the_top_at_300_°C_per_s": "2.7e+12", "log10_rate_constant_per_s": {"rev-vdW-DF2": [7.3, 8.2, 8.8], "r²SCAN+rVV10": [6.4, 7.4, 8.2], "optB88-vdW": [8.0, 8.8, 9.3], "RPBE": [5.1, 6.5, 7.4], "range": [2.9, 2.3, 1.9], "range_without_RPBE": [1.6, 1.4, 1.1]}}}, "in_rev-vdW-DF2": {"apart": {"Al(Me-amd)(CH3)*": "Al to 2 Al and 2 Co; N to 1 Co", "Al(Me-amd)*": "Al to 2 Al and 2 Co", "CH3*": "C to 1 Al and 2 Co"}, "along_the_path": {"before": {"eV_against_the_top_on_the_structures_mesh": -0.01, "parting_Al1–C2_Å": 2.26, "bonded": "Al to 2 Al and 2 Co; C to 1 Co"}, "top": {"eV_against_the_top_on_the_structures_mesh": 0.0, "parting_Al1–C2_Å": 2.36, "bonded": "Al to 2 Al and 2 Co; C to 1 Co"}, "after": {"eV_against_the_top_on_the_structures_mesh": -0.28, "parting_Al1–C2_Å": 3.02, "bonded": "Al to 2 Al and 2 Co; C to 2 Co; H to 1 Co"}}, "at_the_top": {"bonds_to_the_slab_Å": {"Al1–Co(s)": [2.35, 2.42], "Al1–Al(s)": [2.81, 2.84], "C2–Co(s)": [2.12]}, "own_bonds_Å": {"Al1–C2": 2.36, "Al1–N10": 1.94, "C6–N10": 1.45, "Al1–C11": 2.35, "N10–C11": 1.34, "C11–C12": 1.49, "Al1–N16": 1.94, "C11–N16": 1.34, "N16–C17": 1.45}, "bader_charge_e": 0.65, "bader_charges_e": {"Al1": 1.98, "C2": -0.47, "C6": 0.36, "N10": -1.36, "C11": 0.98, "C12": 0.01, "N16": -1.35, "C17": 0.36}, "work_function_eV": {"clean": 5.0, "with_it": 3.38}, "d_band_centre_of_the_bonded_atoms_when_clean_eV": -0.72, "largest_move_of_a_slab_atom_Å": 0.25, "wavenumbers_cm-1": "24i 40 42 55 69 92 99 114 120 126 138 166 207 226 241 263 286 333 369 503 557 579 588 609 710 799 939 1008 1062 1086 1105 1125 1140 1204 1247 1346 1379 1386 1398 1403 1416 1426 1441 1442 1443 1446 1493 1512 2784 2851 2886 2891 2936 2939 2943 2949 2994 2995 3016 3051", "structure_Å": "Al1 0.00 0.00 1.83; C2 -1.36 -1.91 2.04; H3 -2.14 -1.32 2.55; H4 -0.53 -2.06 2.76; H5 -1.79 -2.94 1.97; C6 -1.81 1.82 3.77; H7 -1.46 2.86 3.90; H8 -2.59 1.83 3.00; H9 -2.28 1.49 4.72; N10 -0.76 0.92 3.36; C11 0.37 0.70 4.04; C12 0.74 1.37 5.32; H13 1.40 0.74 5.93; H14 -0.16 1.63 5.91; H15 1.27 2.31 5.10; N16 1.16 -0.16 3.38; C17 2.54 -0.43 3.73; H18 2.98 -1.08 2.96; H19 3.15 0.49 3.77; H20 2.62 -0.95 4.70; Al(s) -1.75 1.04 -0.10; Al(s) 1.61 -1.33 -0.09; Co(s) 0.74 0.99 -0.17; Co(s) -0.92 -1.35 0.05"}}, "notes": ["In RPBE the top lies below the reactants or the products, so the barrier is only the rise to the higher of those."], "run_times": ["a search for a fragment's poses with the learned potential PET-MAD (84 atoms): 1,103 s on 16 vCPUs (Intel Xeon).", "a search for a step's saddles with the learned potential PET-MAD (84 atoms): 1,126 s on 16 vCPUs (Intel Xeon).", "rev-vdW-DF2 search for a saddle and its ends in our DFT code, with the learned potential PET-MAD choosing the steps, 2 runs (84 atoms): 533 to 1,090 s each on 16 vCPUs (Intel Xeon).", "rev-vdW-DF2 relaxation of a slab in our DFT code (64 atoms): 17 s on 16 vCPUs (AMD EPYC).", "rev-vdW-DF2 single point on a slab in our DFT code, with a search for lower electronic states, 3 runs (64 to 84 atoms): 11 to 347 s each on 16 vCPUs (AMD EPYC).", "r²SCAN+rVV10 single point on a slab in our DFT code, with a search for lower electronic states, 2 runs (64 to 84 atoms): 66 to 134 s each on 16 vCPUs (AMD EPYC).", "optB88-vdW single point on a slab in our DFT code, with a search for lower electronic states, 2 runs (64 to 84 atoms): 23 to 98 s each on 16 vCPUs (AMD EPYC, Intel Xeon).", "RPBE single point on a slab in our DFT code, with a search for lower electronic states, 2 runs (64 to 84 atoms): 18 to 22 s each on 16 vCPUs (AMD EPYC).", "searches for saddles and their ends with a learned potential, and not DFT (84 atoms): 26 s on one shared H100.", "rev-vdW-DF2 force constants of an adsorbate by finite differences in our DFT code, 4 runs (84 atoms): 262 to 328 s each on 16 vCPUs (AMD EPYC)."]}